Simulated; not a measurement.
{"formula": "MnIn4SnS8", "space_group": "R3m", "property": "surface energy and work function", "of": {"face": "(0 0 0 1)", "terminations": ["Mn, with In at 0.63 Å beneath it as cut", "3 S, with S at 0.33 Å beneath it as cut"]}, "method": {"name": "r²SCAN on a slab", "program": "dft", "known_error": "In our r²SCAN tests on four faces of Fe and Ni, work functions were 0.25 to 1.0 eV too low, and Fe's mean surface energy matched measurement; other magnets' are untested."}, "notes": ["The slab was started in the crystal's magnetic order, and no other was tried at the face.", "The surface stress is rough: in our test on one face of a metal, it went from 0.8 to 1.9 N/m with the mesh and the thickness.", "The moments are sizes, for each element's outermost atoms, however deep those lie. Each is within a sphere whose radius is about 0.4 of its atom's shortest bond, so a change in that bond at the face changes the value by that alone.", "The cut breaks 5.9 Mn–S (2.56 Å) and 2.0 In–S (2.53 Å) bonds per nm², for the two new faces together.", "The slab's two sides differ, so its energy and stress are their means, and any pair of numbers is in the order of the terminations.", "The slab is bare and stoichiometric. A learned potential (PET-OMat) chose its cut and starting positions, from which r²SCAN relaxed it, with its middle held. A reconstruction may have been missed, and no other thickness was tried.", "The values leave out spin–orbit coupling.", "The remaining notes are on the crystal's structure and ground state.", "Without a U, r²SCAN can turn an insulating sulfide or selenide with moments into a metal, as r²SCAN did GaV₄S₈ in our tests, though most such metals had no gap in HSE06 either.", "r²SCAN can give a metal moments that are too large, or that the real one lacks, and can choose the wrong order."], "caution": "Some of these results are doubtful; see the notes after them.", "values": {"mean_surface_energy_J_per_m2": 0.41, "work_function_eV": [3.86, 5.8], "mean_tensile_surface_stress_averaged_over_directions_N_per_m": 0.6, "outer_atoms_move_out_from_slab_middle_A": [{"Mn": -0.7}, {"S": -0.04}], "moment_within_spheres_of_topmost_atoms_μB": [{"Mn": 4.09}, {"Mn": 4.2}], "their_moment_within_spheres_in_the_crystal_μB": [{"Mn": 4.28}, {"Mn": 4.28}]}, "structure": {"cell": {"a": 7.693, "c": 18.889}, "sites": [["Mn", "3a", 0, 0, 0], ["In", "3a", 0, 0, 0.3669], ["In", "9b", 0.1572, 0.8428, 0.8292], ["Sn", "3a", 0, 0, 0.5362], ["S", "3a", 0, 0, 0.2329], ["S", "3a", 0, 0, 0.7519], ["S", "9b", 0.1537, 0.8463, 0.0807], ["S", "9b", 0.1816, 0.8184, 0.5836]], "relaxed_in": "r²SCAN", "starting_structure": "a calculated one from the Alexandria database", "slab": {"atoms": 28, "thickness_A": 12.6, "surface_cell": {"a": 7.69, "b": 7.69, "gamma": 120.0}}}, "ground_state": {"method": "r²SCAN", "program": "dft", "energy_above_hull_meV_per_atom": 64, "magnetic_order": "ferromagnetic", "kind_of_order_is_decided_in_this_method": false}, "notes_on_the_results": {"notes": ["Another cut of this face, which the learned potential puts about as low or lower, wasn't calculated to the end or failed a check.", "The remaining notes are on the crystal's structure and ground state.", "The crystal's relaxation moved far from the starting structure.", "The magnetic order is undecided, since the orders that were compared may have ended in different structures or states."]}, "run_times": {"this_property": ["The learned potential PET-OMat, first guess at the structure, which DFT may not use (14 atoms): 8 s on 4 vCPUs (Intel Xeon).", "The learned potential PET-OMat, screening and relaxations of candidate slabs, 3 runs (at most 96 atoms): from 82 s (1 face) to 4.1 min (12 faces) on 16 vCPUs (AMD EPYC), summing to 7.2 min.", "r²SCAN relaxation in a fixed cell, 6 runs (spin-polarised, cell with vacuum): from 66 s (28 atoms, 25 k-points, 7 steps) to 4.7 min (56 atoms, 15 k-points, 6 steps) on 16 vCPUs, summing to 16 min.", "r²SCAN single point, 11 runs (spin-polarised): from 43 s (28 atoms, 64 k-points, cell with vacuum) to 6.8 min (56 atoms, 64 k-points, cell with vacuum) on 16 vCPUs, summing to 35 min.", "r²SCAN single point with band energies (28 atoms, 64 k-points, bands at 13 k-points, spin-polarised, cell with vacuum): 94 s on 16 vCPUs (AMD EPYC).", "Together these used 16 vCPU-hours.", "These runs were for 6 cuts of its faces together."]}}